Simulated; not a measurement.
{"material": "amorphous Ti₄₈La₃₂Nb₂₀ oxide", "nominal_atomic_percent": {"La": 10.88, "Nb": 6.8, "O": 65.99, "Ti": 16.33}, "how_its_cells_were_made": "The learned potential PET-MAD-S 1.6 cooled 6 melts of about 102 atoms (starting temperature 3300 to 4100 K) at 72 to 91 K/ps, with its pressure corrected to DFT's, to 45% of their starting temperature, and then to 300 K in a few ps. VASP, in r²SCAN+rVV10 without spin, then relaxed each glass's atoms and volume at 0 K. Springs kept the hot anions from pairing. So fast a quench leaves more disorder than a real glass has, and the composition may really crystallise or unmix.", "cell": "Number 3 of 6. One cell's values scatter about the glass's.", "atoms_in_the_cell": {"La": 11, "Nb": 7, "O": 66, "Ti": 16}, "structure": {"method": "A learned potential's quench, last relaxed in r²SCAN+rVV10 by our DFT code.", "cubic_cell_side_angstrom": 11.046, "positions_angstrom": {"La": [[9.42, 8.98, 10.79], [5.73, 6.86, 1.96], [8.02, 3.27, 2.81], [10.9, 6.02, 7.33], [2.04, 6.68, 10.15], [4.27, 1.84, 1.64], [0.88, 3.28, 4.76], [5.97, 9.35, 5.07], [2.61, 7.2, 5.18], [9.29, 5.02, 10.37], [3.45, 4.21, 7.44]], "Nb": [[5.02, 4.16, 4.07], [6.95, 4.49, 7.07], [3.36, 1.17, 5.99], [2.69, 5.18, 2.11], [9.55, 1.43, 10.36], [3.32, 9.28, 2.41], [10.24, 6.03, 3.05]], "O": [[3.86, 10.95, 10.83], [1.07, 5.86, 3.16], [5.62, 7.3, 10.73], [5.96, 3.92, 8.48], [1.91, 7.72, 7.49], [10.85, 6.6, 9.67], [1.59, 5.23, 6.04], [8.35, 2.8, 9.7], [6.21, 1.28, 9.22], [3.84, 10.91, 2.89], [4.24, 8.45, 6.44], [10.91, 10.09, 6.23], [8.41, 1.15, 3.6], [9.41, 4.9, 1.63], [3.52, 5.43, 3.98], [4.13, 1.89, 7.6], [3.14, 6.86, 1.43], [10.15, 9.55, 8.49], [8.48, 0.01, 9.82], [8.8, 10.05, 1.83], [1.97, 9.46, 1.03], [3.6, 2.94, 5.19], [4.82, 10.37, 8.58], [6.14, 6.48, 7.87], [7.19, 9.14, 7.41], [8.44, 9.63, 4.94], [4.84, 9.06, 1.23], [11.01, 2.86, 10.56], [8.98, 1.65, 1.04], [2.34, 10.61, 6.89], [6.56, 5.11, 3.55], [4.46, 2.6, 10.38], [2.16, 1.28, 9.36], [1.51, 4.7, 0.7], [4.47, 4.42, 1.97], [8.27, 0.32, 7.25], [10.33, 3.56, 7.73], [6.53, 2.39, 0.94], [4.79, 0.25, 5.45], [4.38, 8.12, 3.62], [2.19, 3.26, 2.67], [10.25, 1.75, 5.61], [3.95, 5.45, 9.47], [7.19, 8.16, 3.25], [9.51, 7.52, 1.77], [9.78, 4.68, 4.25], [1.72, 2.49, 7.01], [1.94, 1.4, 0.94], [3.72, 8.25, 9.42], [6.72, 9.53, 10.1], [10.71, 10.41, 3.48], [10.61, 1.16, 8.42], [10.81, 2.28, 2.59], [5.68, 2.55, 3.53], [7.83, 3.05, 6.37], [8.2, 7.22, 9.71], [1.84, 0.97, 4.66], [9.99, 7.48, 4.22], [5.45, 4.79, 5.92], [1.95, 9.12, 3.99], [1.63, 9.77, 9.3], [10.93, 0.0, 10.95], [1.52, 4.49, 8.81], [9.22, 7.76, 6.88], [8.45, 5.49, 7.7], [6.73, 4.81, 10.74]], "Ti": [[6.38, 2.9, 10.32], [1.77, 10.89, 10.86], [5.66, 5.89, 9.63], [7.77, 7.38, 8.01], [0.5, 10.55, 8.05], [4.95, 9.23, 10.4], [9.33, 1.99, 7.0], [9.6, 0.59, 2.54], [0.91, 10.46, 4.72], [4.09, 1.09, 9.32], [9.04, 9.64, 6.63], [0.92, 2.82, 1.29], [8.89, 8.72, 3.18], [6.91, 10.75, 8.68], [3.2, 9.04, 7.8], [0.84, 2.82, 8.58]]}}, "density": {"method": "The volume that VASP's r²SCAN+rVV10 gave after the learned potential's quench.", "known_error": "It was 4% from the measured density (root mean square) in 45 oxide glasses and dense films.", "g_per_cm3": 4.93}, "thermal_conductivity": {"method": "Calculated by the harmonic theory of Allen and Feldman, in r²SCAN+rVV10 without spin, by our plane-wave PAW DFT code. That relaxed the cell's atoms again at its volume, to 0.003 eV/Å, and found its force constants by perturbation theory, at 500 eV and Γ. They were interpolated to 4×4×4 wavevectors, with the long-ranged forces of the Born charges. A mode's diffusivity sums its couplings to the others by the heat flux, and we gave that sum's delta function a Gaussian's standard deviation of 1.1 meV, which is four spacings of the lower half of the modes. The modes have Bose–Einstein statistics, and the structure is frozen at every temperature. Anharmonicity, the long free paths of sound waves, any electrons' heat and a film's interfaces are left out.", "known_error": "It usually reads low, and it failed its check on films. For about 55 bulk oxide glasses at room temperature, it gave a median 0.8 of the measured value, and 0.65 to 1.1 for eight in ten. About a quarter of those were measured as diffusivities, which we multiplied by our own heat capacities. For 19 oxide and nitride films the median was 0.8 too, but that range was 0.5 to 1.6, and it predicted the changes between one laboratory's films no better than assuming none. In–Zn and In–Ga–Zn oxides read 0.45 to 0.75, and no oxide of Hf or Zr could be checked. Other temperatures are nearly unchecked, and the cold values can be much lower still, as Si₃N₄'s was at 100 K.", "at_300_k_w_per_m_k": 0.852, "along_x_y_and_z_at_300_k_w_per_m_k": [0.87, 0.889, 0.797], "by_temperature_w_per_m_k": {"100 K": 0.415, "150 K": 0.58, "200 K": 0.701, "250 K": 0.789, "300 K": 0.852, "400 K": 0.932, "500 K": 0.977, "600 K": 1.0}}, "dielectric_response": {"method": "Perturbation theory in r²SCAN+rVV10 by our DFT code, on a shifted 2×2×2 mesh, with the ions' part from the harmonic modes at Γ. One soft mode can dominate that part in a cell.", "known_error": "These weren't themselves checked against measurements. In 356 oxide cells both constants were a median 2% above those of a method in VASP, whose static constant erred by about 25% against measured oxides. That one was 1.6 to 1.8 times too high for five of nine films with much La or Zr, and only 0.4 to 0.6 of the four highest measured constants, those of Nb₂O₅, SrTa₂O₆, LaLuO₃ and a bismuth borate.", "electronic_dielectric_constant": 4.65, "static_dielectric_constant": 25.4, "mean_born_charges_e": {"La": 4.4, "Nb": 5.81, "O": -2.5, "Ti": 4.75}}, "run_times": ["r²SCAN+rVV10 relaxation, perturbation theory with a field and Allen–Feldman sums in our DFT code (100 atoms): 568 s on 16 vCPUs (AMD EPYC)."]}